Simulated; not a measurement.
{"formula": "TiRuRhSb", "space_group": "I-4m2", "property": "Mössbauer parameters", "of": {"nucleus": "99Ru"}, "method": {"name": "r²SCAN", "program": "dft", "known_error": "In our tests its isomer shifts missed 11 measured ones by 0.06 mm/s on average, of a range of 1.9."}, "notes": ["The parameters are for atoms at rest. Velocities are for the γ ray of 89.4 keV. The coupling is eQVzz, for the excited level's tabulated quadrupole moment Q of +231 mb (Stone, IAEA, INDC(NDS)-0833, 2021).", "The isomer shift is against Ru metal, from the density at the nucleus by a straight line that is fitted to the measured shifts of 11 sites. Four of those are complex ions, which we calculated in salts of our own choice. We haven't compared this nucleus's calculated couplings with measured ones.", "Spin–orbit coupling is left out, which can move the gradients at and beside Sb. In our tests it moved some heavy elements' by next to nothing, and Bi's in Bi₂Se₃ by over half."], "values": {"sites": {"Ru": {"isomer_shift_mm_per_s": -0.52, "quadrupole_coupling_mm_per_s": -0.17, "Vzz_1e21_V_per_m2": -2.22, "asymmetry": 0, "Vzz_axis": "along c"}}}, "structure": {"cell": {"a": 4.115, "c": 7.31}, "sites": [["Ti", "2a", 0, 0, 0], ["Ru", "2c", 0, 0.5, 0.25], ["Rh", "2d", 0, 0.5, 0.75], ["Sb", "2b", 0, 0, 0.5]], "relaxed_in": "r²SCAN", "starting_structure": "a calculated one from the Alexandria database"}, "ground_state": {"method": "r²SCAN", "program": "dft", "energy_above_hull_meV_per_atom": 104, "magnetic_order": "none"}, "notes_on_the_results": {"notes": ["By Löwdin's projections, Ru's d orbitals hold 7.60 electrons, and dxy + dx²−y² − (dxz + dyz)/2 − dz² is −0.11, with z along the axis of Vzz. These counts move charge from anions to cations, so they compare only between sites with like neighbours, and to about 0.03 electron. A positive imbalance makes Vzz more positive, but uneven p orbitals, which aren't counted, often outweigh it."]}, "run_times": {"this_property": ["r²SCAN single point with electric field gradients (4 atoms, 16,000 k-points): 20 s on 16 vCPUs (AMD EPYC).", "r²SCAN single point with electric field gradients (4 atoms, 6,400 k-points): 38 s on 4 vCPUs (AMD EPYC).", "r²SCAN single point (4 atoms, 3,456 k-points): 52 s on 4 vCPUs (Intel Xeon).", "Together these used 11 vCPU-minutes."]}}